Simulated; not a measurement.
{"formula": "BaCaAu2", "space_group": "P6_3/mmc", "property": "Bader charges", "method": {"name": "r²SCAN, with Bader's analysis of the density", "program": "our DFT code", "known_error": "In our tests on over 100 crystals, our DFT code's and VASP's mean charges of an element differed by 0.01 e in the median, and by about 0.3 e at most, in perchlorates, where our DFT code's match a calculation with all the electrons."}, "notes": ["A Bader charge is not an oxidation state: in a salt it's usually smaller, and in an alloy it also counts how the atoms share the space.", "Our own script averages the atoms' charges, and gives any maximum of the density on a bond between two like atoms of a non-metal or metalloid to those atoms.", "Electrons between the atoms, as in an electride, count as an atom's unless the density has a maximum there.", "The values leave out spin–orbit coupling."], "values": {"mean_charges_e": {"Ba": 1.21, "Ca": 1.28, "Au": -1.24}, "mean_basin_volumes_Å3": {"Ba": 30.8, "Ca": 17.2, "Au": 36.3}}, "structure": {"cell": {"a": 5.04, "c": 10.969}, "sites": [["Ba", "2c", "1/3", "2/3", 0.25], ["Ca", "2a", 0, 0, 0], ["Au", "4f", "1/3", "2/3", 0.5643]], "relaxed_in": "r²SCAN", "starting_structure": "a calculated one from the Alexandria database"}, "ground_state": {"method": "r²SCAN", "program": "our DFT code", "energy_above_hull_meV_per_atom": 77, "magnetic_order": "none"}, "run_times": {"this_property": ["Our DFT code, r²SCAN single point with Bader charges (8 atoms, 500 k-points): 27 s on 4 vCPUs (Intel Xeon)."]}}